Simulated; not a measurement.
{"formula": "Rb2PbZn2Se4", "space_group": "C2/m", "property": "refractive index and optical absorption", "method": {"name": "r²SCAN+rVV10 by independent particles, moved to HSE06's gap, without excitons, local fields, phonons or spin–orbit coupling", "program": "dft", "known_error": "In our tests on 54 crystals with direct gaps over 1.2 eV, it missed the refractive index measured below the gap by 3% on average, while Abbe numbers were about a quarter too high, and absorption near the edge was often only half the measured."}, "notes": ["If p, d or f levels of Pb form a band edge, spin–orbit coupling mixes them, which can brighten a weak or forbidden transition, though not one that parity forbids, and can shrink the spread between polarisations.", "The onsets share the error of HSE06's gap. In our tests on 56 compounds of Tl, Pb or Bi, HSE06 without spin–orbit coupling missed the measured gap by 0.5 eV on average, and was usually too wide.", "Coordinates of k are in the reciprocal axes of the conventional cell.", "The remaining notes are on the crystal's structure and ground state.", "Without spin–orbit coupling, the gap in r²SCAN+rVV10 of a compound of Pb, Bi or Po can be far wider than the real one, as it is in PbTe and Bi₂Te₃.", "With spin–orbit coupling a gap in r²SCAN+rVV10 is usually too narrow, so it needn't be nearer the real one than the gap without."], "caution": "Some of these results are doubtful; see the notes after them.", "values": {"refractive_index_at_long_wavelengths": 2.46, "electronic_permittivity": 6.05, "refractive_index_at_589_nm": 2.67, "refractive_index_at_589_nm_by_polarisation": {"nearly perpendicular to the ab plane": 2.59, "along b": 2.68, "at 6° from a": 2.72}, "birefringence_at_long_wavelengths": 0.098, "birefringence_at_589_nm": 0.13, "abbe_number": null, "onset_of_direct_absorption_at_1_per_μm_eV": 2.72, "onset_above_band_gap_eV": 0.67, "onset_of_direct_absorption_at_10_per_μm_eV": 3.4, "direct_absorption_at_589_nm_per_μm": 0, "efficiency_of_an_ideal_solar_cell_0.5_μm_thick_by_direct_absorption_percent": 7.3}, "structure": {"cell": {"a": 16.161, "b": 4.181, "c": 8.104, "beta": 110.42}, "sites": [["Rb", "4i", 0.1279, 0, 0.5371], ["Pb", "2a", 0, 0, 0], ["Zn", "4i", 0.3276, 0, 0.0257], ["Se", "4i", 0.2079, 0, 0.1661], ["Se", "4i", 0.4714, 0, 0.2465]], "relaxed_in": "r²SCAN+rVV10", "starting_structure": "a calculated one from the Alexandria database"}, "ground_state": {"method": "r²SCAN+rVV10", "program": "dft", "energy_above_hull_meV_per_atom": 20, "magnetic_order": "none"}, "notes_on_the_results": {"notes": ["Every transition is moved up by 0.39 eV, which makes the least direct gap 2.24 eV, as in HSE06. The band gap in HSE06 is 2.05 eV, and without phonons nothing is absorbed between the two.", "The transition across r²SCAN+rVV10's least direct gap, at a point near k = (0.01, 0.11, −0.47), is weak: its Kane energy 2|p|²/m is 0.01 eV, as a mean over polarisations. The first transition at that point whose mean Kane energy is 1 eV or more lies 1.76 eV higher.", "Direct absorption that is under 1 per μm, but can still matter in a thick piece, begins at the least direct gap of 2.24 eV.", "Some polarisation reaches 1 per μm at 2.64 eV, and at 2.75 eV all of them do, a spread of 0.11 eV. The first polarisation lies nearly perpendicular to the ab plane and the last along a, 78° apart.", "Up to 9 eV, the mean ε₂, smoothed by 0.1 eV, has a peak of 13 at 4.4 eV.", "The mean index rises by 0.2033 from 656 to 486 nm, for an Abbe number of 8.2, which doesn't count, since the crystal absorbs at or near those wavelengths.", "Sunlight (AM1.5G) offers 13.5 mA/cm² above the band gap of 2.05 eV, of which a film 500 nm thick on a mirror, with no reflection at its front, absorbs 4.6 by direct transitions. With only the radiative loss of a perfect absorber with that gap, a film's efficiency would be 7.3%.", "Spin–orbit coupling, which is left out, narrows the least direct gap by 0.22 eV, and may move the onsets by as much. The absorption at 589 nm could then be much stronger."]}, "run_times": {"this_property": ["HSE06 single point with band energies (9 atoms, 36 k-points, bands at 5 k-points): 11 s on 16 vCPUs (AMD EPYC).", "r²SCAN+rVV10 single point with independent-particle optics (9 atoms, 80 k-points, 106 bands, k·p interpolation between the k-points): 60 s on 4 vCPUs (Intel Xeon).", "r²SCAN+rVV10 single point with independent-particle optics (9 atoms, 80 k-points, 1 k-point for the optics, 18 empty bands): 39 s on 4 vCPUs (Intel Xeon).", "Together these used 9.5 vCPU-minutes."]}}